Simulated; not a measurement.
{"film": "Rh", "face": "Rh(111)", "precursor": "Rh(EtCp)(chd)", "co_reactants": ["O2", "H2"], "abbreviations": {"EtCpH": "1-ethylcyclopentadiene, C7H10", "EtCp": "ethylcyclopentadienyl, C7H9", "chd": "1,3-cyclohexadiene, C6H8", "C6H6": "benzene, C6H6"}, "about": "A calculated cycle of thermal atomic layer deposition (ALD), in growth on one face of the film itself, so it says nothing of nucleation on another material. Its values are calculated, and use a measurement only where they say so. The precursor and the process may never have been tried, and volatility wasn't calculated. * marks an adsorbed species, (g) a gas and (s) a solid. Formulas show which atoms are joined, and no multiple bonds.", "caveat": "In rev-vdW-DF2's tests of this slab with Cl, CO and an adatom, a finer k-mesh than the energies' moved an energy of adsorption by up to 0.01 eV (0.6%), a wider cell (where the site was the same) by 0.04 eV (2.1%), and more held layers by 0.06 eV (3.0%), where the percentages are of those energies' mean size. The clean slab has no moment in rev-vdW-DF2, but r²SCAN+rVV10 has a magnetic state that is 3 meV an atom lower, which isn't used.", "series": ["Thermal ALD on Rh(111) with O2 and then H2, in which the metal's precursor changes", "Thermal ALD on Rh(111) from Rh(EtCp)(chd), in which the co-reactant changes", "Thermal ALD from Rh(EtCp)(chd) and O2 and then H2, in which the film or its face changes"], "conditions": "Rh(EtCp)(chd) at 10 Pa for 2 s, then O2 at 100 Pa for 10 s, then H2 at 100 Pa for 10 s, each followed by 5 s in vacuum.", "method": {"slab": "The slab was cut from the crystal at rev-vdW-DF2's lattice (a = 3.811 Å), and is 6.6 Å thick, with its lowest 50% of atoms held.", "dft": "Plane-wave PAW DFT in our DFT code. Each adsorbed fragment and each step was calculated alone on a slab about 11 to 14 Å wide. Learned potentials proposed poses and paths, and rev-vdW-DF2 gave the structures and the adsorbates' harmonic vibrations. r²SCAN+rVV10, optB88-vdW and RPBE are single points on those. optB88-vdW is close kin to rev-vdW-DF2, so their agreement shows little. RPBE has no dispersion, and can leave a molecule unbound on those structures, which acts as a false barrier to its landing, so its kinetics means little for bulky precursors.", "network": "The steps were listed by rule: the loss of each ligand, the scissions of small fragments, chosen transfers of H and of ligands, and the ways to volatile products. A step outside that list may be faster. A metal complex or silane that any of our cycles doses is taken only in the pose in which it lands, even where a step makes it on the face. Some have a form that is lower by 0.2 to about 2 eV, so such a step can be far too slow. A larger ligand breaks down only by the one or two routes that a rough search with the learned potential PET-MAD found easiest, and takes H in one order. That choice matters: for one Ru precursor, adding other cycles' carbon fragments cut the growth 7 to 600 times, and the precursor's own deposition thousands of times.", "rates": "Harmonic transition-state theory, on the adsorbates' own modes less a saddle's lowest, with those under 50 cm⁻¹ raised to that, and ideal gases with their full entropy. There's no tunnelling, and equivalent paths count once. Diffusion and a molecule's landing in its adsorbed state are assumed to have no barrier. An atom joins or leaves a solid, with no barrier, as a bare adatom. On a flat face a lone one usually lies well above the solid, so the last ligand may leave more easily at a real step or island. A metal atom can also do so with one of the face's O, as at a kink, and in a further run with one halogen. Either can give etching, which may or may not be real. Where DFT's layers of a compound film's own elements, or of Al or Zn, gather into islands, atoms also pass straight between those and the solids, which can speed etching as well as growth, though a step's values are a lone adatom's. Other atoms first have to leave theirs.", "simulation": "Our own mean-field rate equations, with 15 sites a nm² and nothing fitted to measurements, ran from the clean face for up to 100 cycles. Residues can go on building up for thousands, so even a growth that isn't marked as still changing may later fall, or stop. By-products never return, one with a metal, Si or B but no C or H leaves no faster than its vapour pressure in that functional allows (where it isn't also a reactant, and the calculated solids and 100 Pa of O2 can make it up; RPBE's is often many powers of ten above the others', and can give false etching), and the face keeps its structure. In a cycle, residues stay on top and block the face, and a solid that their chemical potentials favour is only noted. The precursor was also run by itself, on the steps that all its cycles on this face share, and once more with its metal's carbides, nitrides, oxides and phosphides free to grow and one atomic layer of the film within reach. Any carbon of its own can also become graphite, with no barrier, in a third such run, and in no other. In those three its own O, and its N except on a nitride, are crowded as its other fragments are. No other solid has a surface of its own, so the model can miss the growth of an oxide that ends a real window. The cycles ended sooner only where they repeated exactly, or were very slow to integrate. Any others are marked as still changing if their deposit varied by over 5% plus 0.005 atoms a nm² in the last 30, unless they swing. A swing's mean can depend on the time steps. Bare foreign adatoms that are under 1e-20 a site name no solid, unless the face also holds islands of them, or bare carbon chains.", "crowding": "A fragment's binding weakens as in DFT's layers of it, or of one with the same two or more atoms other than H, and steeply beyond the densest, which a small cell can make too sharp for a large ligand. Any other, and NH3, is raised by the layer's spreading pressure times its van der Waals footprint, and if it's volatile by at most its binding. Any attraction in DFT's layers is left out, unless single atoms gather into islands. A gas with a calculated vapour pressure counts as volatile above 1e-4 Pa, a sharp switch that can itself start or stop the growth. Only this cycle's own layers lend their curves, so another cycle on this face may crowd the same fragment differently. A molecule that may lie on top of the layer takes almost no room, so one that evaporates slowly can pile up past a layer. A metal complex's saddle is raised as its reactants are, and any other by the mean of its two sides. There are no hydrogen bonds between unlike species, so NH3 and H2O are hindered too much. In 5678 of our rev-vdW-DF2 calculations of a fragment or a saddle in a layer of another, made after this rule was chosen, the mean rise was 0.52 eV, and 0.80 eV by this rule, whose mean error was 0.50 eV (77% of the rises' mean size). 40% of those layers were of O, CO, Cl or F, and 75% on pure metals. A full layer can jam, since a step's products need their whole size in it, which can give a false lack of growth. Growth can be very sensitive to those sizes: making one residue 7% smaller cut one cycle's a hundredfold, and giving fragments that differ only in H their own sizes, in place of one, moved some onsets by over 200 K, in several functionals alike. The model also assumes that H crowds only H, that bare metal atoms crowd only each other, that a co-reactant's own O, N, halogen, Si, B, Al or Zn species crowd only each other (but for O beside a halide or oxide precursor), and that all the rest crowd each other. In DFT's layers those groups do crowd each other. The assumption stands in for a real layer's defects and for reactions on top of it, so the groups' amounts can add up to more than a real face holds. One further run has a single group. Where a layer was calculated in two cells, and its lone fragment binds more strongly in the wider one than in the narrower, that gain is left out, as is any smaller repulsion."}, "checks_against_measurements": ["This model missed our pass mark against published processes (70% of each outcome right, and temperatures within 50 K, better than guessing their median and 75% in order). So did an earlier version, whose cases guided its changes. It ran at its own doses, on flat faces, and is fitted to no case, but wasn't built blind to any. Growth counted, self-limited or not, at any temperature that the paper tried, unless one foreign solid stayed favoured. The figures are rev-vdW-DF2's. Its new cases are too few for a pass. Of 6 processes that grew the metal, it grew it in 3, but all of those are just old cases with one more dose. In 6 that grew an oxide or a nitride, it grew no metal, but nothing else either. For 7 precursors, its temperatures of decomposition were a mean 219 K from the published ones (42% of the absolute temperature; +162 K with its sign), or 120 K (23%; +40 K) if their carbon can become graphite, against 85 K for guessing their median. Many of the published ones are only upper bounds, and one is disputed. On the old cases, which are no test of the changes, it grew the metal in 19 of the 24 that did (RPBE in 4, and rev-vdW-DF2 in 2 if every adsorbate crowds every other), and wrongly in 3 of the 11 that didn't. It was off by 78 K (16%; +58 K) in 18 lowest reported temperatures of growth, against 47 K for guessing, and by 267 K (50%; +255 K) in 8 of decomposition, or 126 K (24%; +37 K) with graphite, against 86 K. Temperatures outside 50 to 650 °C count as those ends, and without graphite 9 of the 15 precursors didn't decompose below 650 °C. Most of the processes that grew the metal burn the ligands of Ru, Rh or Ir, and none confirms the model's growth from a chloride, or of a silicide or an aluminide.", "Against the tabulated enthalpies of 26 whole reactions of 12 precursors (halides, carbonyls and RuO₄), for each molecule of precursor, the mean absolute error was 1.57 eV (47% of the mean size) in rev-vdW-DF2, 1.59 (47%) in r²SCAN+rVV10, 1.94 (57%) in optB88-vdW and 1.76 (52%) in RPBE. Every one was too far uphill in every method, so the methods' spread doesn't show this error. VASP repeated three of them in all but RPBE, and was a further 0.05 to 0.36 eV uphill (2% to 13% of the error). In rev-vdW-DF2, 93 differences between them of over 0.3 eV (5.1 on average) were 15% off, and 95% had the right sign. So rev-vdW-DF2 missed our pass mark (0.5 eV and 15%). For 3 that burn two precursors' ligands, the mean absolute error was 5.53 eV (8.9% of the mean size) in rev-vdW-DF2, 4.46 (7.1%) in r²SCAN+rVV10, 5.67 (9.1%) in optB88-vdW and 4.88 (7.8%) in RPBE. So rev-vdW-DF2 missed our pass mark (the same).", "Against 15 barriers of small molecules on Ru, Rh, Ir and NiAl, derived from measurements (three are those of functionals that match molecular beams, one of them RPBE), the mean absolute error was 0.41 eV (46% of the mean size) in rev-vdW-DF2, 0.50 (55%) in r²SCAN+rVV10, 0.35 (39%) in optB88-vdW and 0.16 (18%) in RPBE. On average rev-vdW-DF2 put the 7 from the gas 0.56 eV (77%) too low, the 5 splittings on the surface 0.29 eV (31%) too low and the 3 recombinations 0.28 eV (22%) too high. In rev-vdW-DF2, 29 differences between them of over 0.2 eV (0.87 on average) were 58% off, and 86% had the right sign. So rev-vdW-DF2 missed our pass mark (0.2 eV and 25%, with differences under 50% off and 85% right in sign). RPBE met it. Trends between faces are barely tested. No measured case had a halogen, a precursor or a large ligand, or was on Mo or a silicide.", "Against 9 binding energies of H, O and small molecules on Ru, Rh and Ir, derived from measurements, the mean absolute error was 0.33 eV (29% of the mean size) in rev-vdW-DF2, 0.49 (43%) in r²SCAN+rVV10, 0.33 (29%) in optB88-vdW and 0.29 (25%) in RPBE. In rev-vdW-DF2, all of them were too strong. RPBE's error is mostly that of NH₃ and two alkanes, which it binds too weakly or not at all. In rev-vdW-DF2, 7 differences between them of over 0.2 eV (0.61 on average) were 25% off, and 100% had the right sign. So rev-vdW-DF2 missed our pass mark (0.2 eV and 25%, with differences under 50% off and 85% right in sign). Trends between faces are barely tested. No measured case had a halogen, a precursor or a large ligand, or was on Mo or a compound."], "this_network": {"fragments": 123, "steps": {"with a saddle": 210, "with an estimated top": 5, "left out for want of a value": 1}, "layers": 12, "left_out": ["CH2* + O* → CH* + OH*"]}, "how_steps_are_given": "Each functional's list is the reaction energy and the barrier (electronic, in eV), and log10 of the rate constant per second at 200, 300 and 400 °C. All are for the bare face, and count from reactants that lie apart, so crowding changes them. A rate is the constant times each reactant's coverage, and a landing's is for one site at its dose's pressure. The bonds and the prefactor are rev-vdW-DF2's, and the prefactor goes with the electronic barrier at 300 °C. The lists of fastest steps rank only scissions, chosen transfers and desorption, and not additions or most other reverse steps, which may be faster.", "cycle": {"simulation": "rev-vdW-DF2's at 275 °C", "outcome": "self-limited growth", "its last cycle's balance for each Rh atom, to two figures, without traces but with side reactions, which an endless supply of gas can make huge": "Rh(EtCp)(chd)(g) + 1.6 H2(g) + 12 O2(g) → Rh(s) + 0.8 C6H6(g) + 8.2 CO2(g) + 7.7 H2O(g)", "route": "One closed route along that cycle's net flows, for one unit of Rh. Others run beside it, so its net reaction needn't be the balance. On balance this route takes up no H2.", "net": {"reaction": "Rh(EtCp)(chd)(g) + 39/4 O2(g) → Rh(s) + C6H6(g) + 7 CO2(g) + 11/2 H2O(g)", "electronic energy, and free energy at 200, 300 and 400 °C with each gas at 1 bar, in eV": {"rev-vdW-DF2": [-40.76, -42.31, -42.67, -43.04], "r²SCAN+rVV10": [-40.3, -41.84, -42.21, -42.57], "optB88-vdW": [-40.84, -42.39, -42.76, -43.12], "RPBE": [-40.36, -41.91, -42.27, -42.64]}, "agreement": "The functionals agree on the sign at 300 °C, where they differ by up to 0.55 eV, or 1% of its mean size.", "by_other_methods": {"about": "Enthalpy at 298 K, partly from measurement. The gases and the solid's free atoms are in each method, in Gaussians, with rev-vdW-DF2's vibrations. The atoms condense by their elements' measured enthalpies of sublimation (CRC Handbook, 2000), and a compound forms from its elements in rev-vdW-DF2. It has no spin–orbit coupling, whose lowering of a heavy atom would put deposition further downhill. No rate or simulation uses it. Against the tabulated enthalpies of 12 reductions of gaseous halides and oxides by H₂, the mean absolute error was 0.46 eV (20% of the mean size) in ωB97M-V, 0.55 (23%) in ωB97M(2) and 0.35 (15%) in CCSD(T). So ωB97M-V missed our pass mark (0.5 eV and 15%). On the 26 reactions by which the slabs' methods were checked, the mean absolute error was 0.72 eV (21% of the mean size) in ωB97M-V, 0.85 (25%) in ωB97M(2) and 0.32 (9.4%) in CCSD(T). On the 3 that burn ligands, the mean absolute error was 1.68 eV (2.7% of the mean size) in ωB97M-V, 1.68 (2.7%) in ωB97M(2) and 0.32 (2.1%) in CCSD(T) (on the 1 that gave a value). No scored case had Rh or Ir.", "enthalpy_at_25_°C_eV": {"CCSD(T)": -43.1, "ωB97M-V": -42.82, "ωB97M(2)": -42.26}}}, "doses": [{"dose": "Rh(EtCp)(chd)", "sum": "Rh(EtCp)(chd)(g) → Rh(s) + C6H6(g) + CCHCHCHCCHC* + 7/2 H2(g)", "steps": [{"step": "Rh(EtCp)(chd)(g) → Rh(EtCp)(chd)*", "rev-vdW-DF2": [-1.5, 0.0, 3.7, 3.6, 3.6], "r²SCAN+rVV10": [-1.91, 0.0, 3.7, 3.6, 3.6], "optB88-vdW": [-1.52, 0.0, 3.7, 3.6, 3.6], "RPBE": [0.54, 0.54, -6.9, -5.8, -5.0]}, {"step": "Rh(EtCp)(chd)* → Rh(cyclo[C(CHCH3)CHCHCHCH])(chd)* + H*", "rev-vdW-DF2": [-2.14, 0.36, 10.4, 10.8, 11.2], "r²SCAN+rVV10": [-2.43, 0.32, 10.8, 11.2, 11.5], "optB88-vdW": [-2.07, 0.45, 9.4, 10.1, 10.5], "RPBE": [-0.86, 0.55, 8.3, 9.1, 9.7], "bonds_at_the_saddle": "C–H 1.43 Å", "log10_prefactor": 14.0}, {"step": "Rh(cyclo[C(CHCH3)CHCHCHCH])(chd)* → Rh(chd)* + cyclo[C(CHCH3)CHCHCHCH]*", "rev-vdW-DF2": [-0.38, 6.9, 8.1, 8.9], "r²SCAN+rVV10": [-0.34, 0.6, 6.9, 8.1, 8.9], "optB88-vdW": [-0.37, 0.62, 6.8, 8.0, 8.8], "RPBE": [-1.04, 0.57, 7.3, 8.4, 9.1], "bonds_at_the_saddle": "Rh–C 3.06 Å", "log10_prefactor": 13.4}, {"step": "Rh(chd)* → Rh(cyclo[CH2CHCHCHCHCH])* + H*", "rev-vdW-DF2": [-0.45, 0.58, 6.8, 7.7, 8.3], "r²SCAN+rVV10": [-0.64, 0.51, 7.5, 8.3, 8.8], "optB88-vdW": [-0.33, 0.63, 6.2, 7.2, 7.9], "RPBE": [0.3, 1.04, 1.8, 3.5, 4.8], "bonds_at_the_saddle": "C–H 1.18 Å", "log10_prefactor": 12.7}, {"step": "Rh(cyclo[CH2CHCHCHCHCH])* → Rh* + cyclo[CH2CHCHCHCHCH]*", "note": "Its top is the highest of several saddles.", "rev-vdW-DF2": [-0.04, 0.8, 4.4, 5.8, 6.9], "r²SCAN+rVV10": [-0.05, 0.88, 3.5, 5.1, 6.2], "optB88-vdW": [-0.01, 0.79, 4.4, 5.9, 6.9], "RPBE": [0.1, 0.73, 5.1, 6.4, 7.3], "bonds_at_the_saddle": "Rh–C 2.10 Å", "log10_prefactor": 12.8}, {"step": "cyclo[C(CHCH3)CHCHCHCH]* → cyclo[C(CHCH2)CHCHCHCH]* + H*", "rev-vdW-DF2": [-0.15, 0.6, 7.4, 8.3, 9.0], "r²SCAN+rVV10": [-0.24, 0.57, 7.7, 8.6, 9.2], "optB88-vdW": [-0.04, 0.71, 6.2, 7.4, 8.2], "RPBE": [0.04, 0.75, 5.9, 7.1, 7.9], "bonds_at_the_saddle": "C–H 1.34 Å", "log10_prefactor": 13.6}, {"step": "cyclo[C(CHCH2)CHCHCHCH]* → cyclo[C(CHCH)CHCHCHCH]* + H*", "rev-vdW-DF2": [0.0, 0.54, 8.7, 9.5, 10.0], "r²SCAN+rVV10": [-0.07, 0.51, 9.0, 9.7, 10.2], "optB88-vdW": [0.11, 0.64, 7.6, 8.5, 9.2], "RPBE": [0.12, 0.66, 7.4, 8.4, 9.1], "bonds_at_the_saddle": "C–H 1.61 Å", "log10_prefactor": 14.2}, {"step": "cyclo[C(CHCH)CHCHCHCH]* → cyclo[C(CHC)CHCHCHCH]* + H*", "rev-vdW-DF2": [0.0, 0.55, 8.5, 9.3, 9.9], "r²SCAN+rVV10": [-0.05, 0.56, 8.4, 9.3, 9.9], "optB88-vdW": [0.05, 0.62, 7.8, 8.8, 9.4], "RPBE": [0.02, 0.59, 8.0, 9.0, 9.6], "bonds_at_the_saddle": "C–H 1.59 Å", "log10_prefactor": 14.2}, {"step": "cyclo[C(CHC)CHCHCHCH]* → CHCHCHCHCCHC*", "rev-vdW-DF2": [0.27, 1.13, 1.5, 3.5, 4.9], "r²SCAN+rVV10": [0.23, 1.18, 0.9, 3.1, 4.5], "optB88-vdW": [0.34, 1.2, 0.8, 2.9, 4.4], "RPBE": [0.34, 1.2, 0.7, 2.9, 4.4], "bonds_at_the_saddle": "C–C 1.96 Å", "log10_prefactor": 13.5}, {"step": "cyclo[CH2CHCHCHCHCH]* → C6H6* + H*", "rev-vdW-DF2": [-0.6, 0.34, 10.4, 10.8, 11.2], "r²SCAN+rVV10": [-0.66, 0.33, 10.4, 10.9, 11.2], "optB88-vdW": [-0.53, 0.43, 9.5, 10.1, 10.5], "RPBE": [-0.47, 0.44, 9.3, 10.0, 10.4], "bonds_at_the_saddle": "C–H 1.51 Å", "log10_prefactor": 13.8}, {"step": "CHCHCHCHCCHC* → CCHCHCHCCHC* + H*", "rev-vdW-DF2": [-0.17, 0.43, 9.6, 10.3, 10.7], "r²SCAN+rVV10": [-0.29, 0.35, 10.4, 10.9, 11.3], "optB88-vdW": [-0.1, 0.51, 8.8, 9.6, 10.2], "RPBE": [-0.12, 0.49, 9.0, 9.7, 10.3], "bonds_at_the_saddle": "C–H 1.55 Å", "log10_prefactor": 14.0}, {"step": "C6H6* → C6H6(g)", "rev-vdW-DF2": [2.39, 2.39, -7.8, -3.4, -0.4], "r²SCAN+rVV10": [2.81, 2.81, -12.3, -7.1, -3.5], "optB88-vdW": [2.21, 2.21, -5.9, -1.8, 1.0], "RPBE": [11.1, 12.2, 13.0], "log10_prefactor": 17.6}, {"step": "2 H* → H2*, with no saddle by assumption", "times": "7/2", "note": "Many starts of H2* fell apart as they relaxed on the learned potential PET-MAD, so the simulation lets it split and rejoin with no saddle, beside any path that has one. DFT didn't test that.", "reaction_energy_eV": {"rev-vdW-DF2": 0.57, "r²SCAN+rVV10": 0.62, "optB88-vdW": 0.53, "RPBE": 0.53}}, {"step": "H2* → H2(g)", "times": "7/2", "rev-vdW-DF2": [0.47, 0.47, 9.4, 10.2, 10.7], "r²SCAN+rVV10": [0.65, 0.65, 7.4, 8.6, 9.3], "optB88-vdW": [0.39, 0.39, 10.3, 10.9, 11.3], "RPBE": [0.22, 0.22, 12.0, 12.3, 12.6], "log10_prefactor": 14.3}, {"step": "Rh* → Rh(s)", "reaction_energy_eV": {"rev-vdW-DF2": -1.55, "r²SCAN+rVV10": -1.62, "optB88-vdW": -1.47, "RPBE": -1.36}}]}, {"dose": "O2", "sum": "CCHCHCHCCHC* + 39/4 O2(g) → 7 CO2(g) + 2 H2O(g) + 7/2 O*", "steps": [{"step": "O2(g) → O2*", "times": "39/4", "rev-vdW-DF2": [-1.7, 0.0, 5.2, 5.1, 5.1], "r²SCAN+rVV10": [-1.71, 0.0, 5.2, 5.1, 5.1], "optB88-vdW": [-1.73, 0.0, 5.2, 5.1, 5.1], "RPBE": [-0.92, 0.0, 5.2, 5.1, 5.1]}, {"step": "O2* → 2 O*", "times": "39/4", "rev-vdW-DF2": [-2.72, 0.09, 12.3, 12.4, 12.5], "r²SCAN+rVV10": [-2.93, 0.15, 11.6, 11.9, 12.0], "optB88-vdW": [-2.72, 0.08, 12.4, 12.5, 12.6], "RPBE": [-2.58, 0.11, 12.0, 12.2, 12.3], "bonds_at_the_saddle": "O–O 1.65 Å", "log10_prefactor": 13.2}, {"step": "CCHCHCHCCHC* + O* → CCHCCHCHCHCO*", "rev-vdW-DF2": [0.11, 1.67, -4.5, -1.4, 0.7], "r²SCAN+rVV10": [0.18, 1.84, -6.3, -2.9, -0.5], "optB88-vdW": [0.1, 1.68, -4.6, -1.5, 0.7], "RPBE": [0.03, 1.68, -4.6, -1.5, 0.7], "bonds_at_the_saddle": "C–O 1.91 Å", "log10_prefactor": 13.3}, {"step": "CCHCCHCHCHCO* → CHCHCHCCHC* + CO*", "rev-vdW-DF2": [-0.47, 0.75, 6.4, 7.8, 8.7], "r²SCAN+rVV10": [-0.46, 0.83, 5.6, 7.0, 8.1], "optB88-vdW": [-0.41, 0.74, 6.6, 7.9, 8.8], "RPBE": [-0.6, 0.54, 8.6, 9.6, 10.2], "bonds_at_the_saddle": "C–C 1.81 Å", "log10_prefactor": 14.3}, {"step": "CHCHCHCCHC* → CCHCHCCHC* + H*", "rev-vdW-DF2": [-0.27, 0.34, 10.7, 11.1, 11.5], "r²SCAN+rVV10": [-0.34, 0.31, 10.9, 11.4, 11.7], "optB88-vdW": [-0.22, 0.39, 10.1, 10.6, 11.0], "RPBE": [-0.24, 0.37, 10.3, 10.8, 11.2], "bonds_at_the_saddle": "C–H 1.56 Å", "log10_prefactor": 14.1}, {"step": "CCHCHCCHC* + O* → CCHCHC(O)CHC*", "rev-vdW-DF2": [0.36, 1.25, 0.0, 2.3, 4.0], "r²SCAN+rVV10": [0.38, 1.45, -2.2, 0.5, 2.4], "optB88-vdW": [0.33, 1.14, 1.1, 3.2, 4.8], "RPBE": [0.3, 1.11, 1.4, 3.5, 4.9], "bonds_at_the_saddle": "C–O 2.02 Å", "log10_prefactor": 13.2}, {"step": "CCHCHC(O)CHC* → CCHCO* + CHCHC*", "rev-vdW-DF2": [0.11, 0.86, 4.7, 6.3, 7.4], "r²SCAN+rVV10": [0.06, 0.98, 3.4, 5.2, 6.5], "optB88-vdW": [0.14, 0.84, 5.0, 6.5, 7.6], "RPBE": [0.04, 0.66, 6.9, 8.1, 8.9], "bonds_at_the_saddle": "C–C 1.93 Å", "log10_prefactor": 13.9}, {"step": "CCHCO* → CHC* + CO*", "rev-vdW-DF2": [0.63, 8.0, 9.1, 9.9], "r²SCAN+rVV10": [-0.65, 0.71, 7.1, 8.4, 9.3], "optB88-vdW": [-0.57, 0.55, 8.8, 9.8, 10.5], "RPBE": [-0.71, 0.41, 10.3, 11.0, 11.6], "bonds_at_the_saddle": "C–C 2.02 Å", "log10_prefactor": 14.7}, {"step": "CHCHC* → CCHC* + H*", "rev-vdW-DF2": [0.23, 0.75, 6.4, 7.6, 8.4], "r²SCAN+rVV10": [0.19, 0.75, 6.4, 7.6, 8.4], "optB88-vdW": [0.32, 0.84, 5.5, 6.8, 7.8], "RPBE": [0.29, 0.81, 5.8, 7.1, 8.0], "bonds_at_the_saddle": "C–H 1.63 Å", "log10_prefactor": 14.2}, {"step": "CCHC* → CHC* + C*", "rev-vdW-DF2": [-0.02, 1.13, 2.1, 4.2, 5.6], "r²SCAN+rVV10": [-0.18, 1.13, 2.2, 4.2, 5.6], "optB88-vdW": [0.04, 1.13, 2.2, 4.2, 5.6], "RPBE": [0.07, 1.18, 1.6, 3.7, 5.2], "bonds_at_the_saddle": "C–C 2.15 Å", "log10_prefactor": 14.1}, {"step": "CHC* → CH* + C*", "times": "2", "rev-vdW-DF2": [-0.45, 0.87, 3.6, 5.2, 6.3], "r²SCAN+rVV10": [-0.57, 0.85, 3.9, 5.4, 6.5], "optB88-vdW": [-0.45, 0.86, 3.7, 5.2, 6.3], "RPBE": [-0.42, 0.87, 3.6, 5.1, 6.3], "bonds_at_the_saddle": "C–C 2.29 Å", "log10_prefactor": 12.8}, {"step": "CH* + O* → HCO*", "times": "2", "rev-vdW-DF2": [0.4, 1.68, -4.6, -1.5, 0.7], "r²SCAN+rVV10": [0.52, 1.84, -6.3, -2.9, -0.4], "optB88-vdW": [0.36, 1.69, -4.6, -1.5, 0.7], "RPBE": [0.28, 1.66, -4.4, -1.3, 0.9], "bonds_at_the_saddle": "C–O 1.81 Å", "log10_prefactor": 13.3}, {"step": "HCO* → CO* + H*", "times": "2", "rev-vdW-DF2": [-1.08, 0.34, 10.3, 10.8, 11.2], "r²SCAN+rVV10": [-1.15, 0.31, 10.7, 11.2, 11.5], "optB88-vdW": [-1.01, 0.39, 9.8, 10.4, 10.9], "RPBE": [-1.15, 0.35, 10.2, 10.8, 11.2], "bonds_at_the_saddle": "C–H 1.19 Å", "log10_prefactor": 13.9}, {"step": "C* + O* → CO*", "times": "3", "rev-vdW-DF2": [-0.96, 1.84, -6.1, -2.7, -0.3], "r²SCAN+rVV10": [-0.79, 2.03, -8.2, -4.4, -1.8], "optB88-vdW": [-1.0, 1.84, -6.1, -2.7, -0.3], "RPBE": [-1.24, 1.8, -5.7, -2.4, 0.0], "bonds_at_the_saddle": "C–O 1.86 Å", "log10_prefactor": 13.5}, {"step": "CO* + O* → CO2*", "times": "7", "rev-vdW-DF2": [0.95, 1.43, -2.1, 0.6, 2.5], "r²SCAN+rVV10": [1.12, 1.54, -3.2, -0.3, 1.7], "optB88-vdW": [0.86, 1.39, -1.6, 1.0, 2.9], "RPBE": [0.38, 1.36, -1.2, 1.3, 3.1], "bonds_at_the_saddle": "O–C 1.78 Å", "log10_prefactor": 13.2}, {"step": "CO2* → CO2(g)", "times": "7", "rev-vdW-DF2": [0.17, 0.17, 12.3, 12.4, 12.5], "r²SCAN+rVV10": [0.27, 0.27, 11.3, 11.6, 11.8], "optB88-vdW": [0.23, 0.23, 11.7, 11.9, 12.1], "RPBE": [-0.11, 0.0, 13.0, 13.1, 13.1], "log10_prefactor": 14.0}, {"step": "H* + O* → OH*", "times": "4", "rev-vdW-DF2": [0.29, 1.29, 0.6, 2.9, 4.5], "r²SCAN+rVV10": [0.29, 1.4, -0.6, 1.9, 3.7], "optB88-vdW": [0.25, 1.3, 0.4, 2.8, 4.4], "RPBE": [0.3, 1.27, 0.8, 3.1, 4.7], "bonds_at_the_saddle": "O–H 1.36 Å", "log10_prefactor": 14.2}, {"step": "2 OH* → H2O* + O*", "times": "2", "rev-vdW-DF2": [-0.26, 0.11, 12.1, 12.2, 12.2], "r²SCAN+rVV10": [-0.11, 0.26, 10.5, 10.9, 11.1], "optB88-vdW": [-0.26, 0.11, 12.1, 12.2, 12.2], "RPBE": [-0.53, 0.0, 13.0, 13.1, 13.1], "bonds_at_the_saddle": "O–H 1.32 Å, H–O 1.14 Å", "log10_prefactor": 13.2}, {"step": "H2O* → H2O(g)", "times": "2", "rev-vdW-DF2": [0.5, 0.5, 10.1, 10.8, 11.3], "r²SCAN+rVV10": [0.64, 0.64, 8.6, 9.6, 10.2], "optB88-vdW": [0.51, 0.51, 10.0, 10.7, 11.2], "RPBE": [0.08, 0.08, 13.0, 13.1, 13.1], "log10_prefactor": 15.2}]}, {"dose": "H2", "sum": "7/2 H2(g) + 7/2 O* → 7/2 H2O(g)", "steps": [{"step": "H2(g) → H2*", "times": "7/2", "rev-vdW-DF2": [-0.47, 0.0, 5.8, 5.7, 5.7], "r²SCAN+rVV10": [-0.65, 0.0, 5.8, 5.7, 5.7], "optB88-vdW": [-0.39, 0.0, 5.8, 5.7, 5.7], "RPBE": [-0.22, 0.0, 5.8, 5.7, 5.7]}, {"step": "H2* → 2 H*", "times": "7/2", "rev-vdW-DF2": [-0.57, 0.02, 13.0, 13.1, 13.1], "r²SCAN+rVV10": [-0.62, 0.01, 13.0, 13.1, 13.1], "optB88-vdW": [-0.53, 0.04, 13.0, 13.1, 13.1], "RPBE": [-0.53, 0.03, 13.0, 13.1, 13.1], "bonds_at_the_saddle": "H–H 1.17 Å", "log10_prefactor": 13.3}, {"step": "H* + O* → OH*", "times": "7", "values": "as above"}, {"step": "2 OH* → H2O* + O*", "times": "7/2", "values": "as above"}, {"step": "H2O* → H2O(g)", "times": "7/2", "values": "as above"}]}]}, "competing_reactions": {"fastest_steps_of_each_reactant_and_ligand": {"Rh(EtCp)(chd)*": [{"step": "Rh(EtCp)(chd)* → Rh(cyclo[C(CHCH3)CHCHCHCH])(chd)* + H*", "values": "as above"}, {"step": "Rh(EtCp)(chd)* → Rh(chd)* + (EtCp)*", "note": "Its top isn't a converged saddle, but is held where a learned potential's was.", "rev-vdW-DF2": [-2.06, 0.37, 9.2, 9.7, 10.2], "r²SCAN+rVV10": [-2.21, 0.36, 9.2, 9.8, 10.2], "optB88-vdW": [-2.06, 0.36, 9.2, 9.8, 10.2], "RPBE": [-1.63, 0.64, 6.2, 7.3, 8.1], "log10_prefactor": 13.0}, {"step": "Rh(EtCp)(chd)* → Rh(cyclo[CH2CHCHCHCHCH])(EtCp)* + H*", "rev-vdW-DF2": [-2.26, 0.77, 6.1, 7.3, 8.2], "r²SCAN+rVV10": [-2.59, 0.81, 5.6, 6.9, 7.8], "optB88-vdW": [-2.11, 0.76, 6.1, 7.3, 8.2], "RPBE": [-0.92, 7.7, 8.7, 9.3], "bonds_at_the_saddle": "C–H 1.48 Å", "log10_prefactor": 14.0}, {"step": "Rh(EtCp)(chd)* → Rh(EtCp)(chd)(g)", "rev-vdW-DF2": [1.5, 1.5, 1.8, 4.5, 6.4], "r²SCAN+rVV10": [1.91, 1.91, -2.6, 0.9, 3.3], "optB88-vdW": [1.52, 1.52, 1.6, 4.4, 6.3], "RPBE": [-0.54, 0.0, 13.0, 13.1, 13.1], "log10_prefactor": 17.7}], "O2*": [{"step": "O2* → 2 O*", "values": "as above"}, {"step": "O2* → O2(g)", "rev-vdW-DF2": [1.7, 1.7, -1.0, 2.1, 4.2], "r²SCAN+rVV10": [1.71, 1.71, -1.1, 2.0, 4.1], "optB88-vdW": [1.73, 1.73, -1.3, 1.8, 3.9], "RPBE": [0.92, 0.92, 7.3, 8.9, 10.0], "log10_prefactor": 17.0}], "H2*": [{"step": "H2* → 2 H*", "values": "as above"}, {"step": "H2* → H2(g)", "values": "as above"}], "(EtCp)*": [{"step": "(EtCp)* → cyclo[C(CHCH3)CHCHCHCH]* + H*", "rev-vdW-DF2": [-0.46, 0.34, 10.3, 10.8, 11.2], "r²SCAN+rVV10": [-0.56, 0.31, 10.7, 11.1, 11.4], "optB88-vdW": [-0.39, 0.43, 9.4, 10.1, 10.5], "RPBE": [-0.27, 0.48, 8.9, 9.7, 10.2], "bonds_at_the_saddle": "C–H 1.42 Å", "log10_prefactor": 13.8}, {"step": "(EtCp)* + O* → cyclo[C(CHCH3)CHCHCHCH]* + OH*", "rev-vdW-DF2": [-0.17, 1.08, 2.7, 4.5, 5.8], "r²SCAN+rVV10": [-0.27, 1.16, 1.8, 3.8, 5.2], "optB88-vdW": [-0.14, 1.08, 2.7, 4.5, 5.8], "RPBE": [0.03, 1.02, 3.3, 5.0, 6.2], "bonds_at_the_saddle": "C–H 1.44 Å, H–O 1.14 Å", "log10_prefactor": 14.0}], "chd*": [{"step": "chd* → cyclo[CH2CHCHCHCHCH]* + H*", "rev-vdW-DF2": [-0.62, 0.29, 10.2, 10.7, 11.1], "r²SCAN+rVV10": [-0.73, 0.28, 10.3, 10.8, 11.1], "optB88-vdW": [-0.52, 0.32, 9.9, 10.4, 10.8], "RPBE": [-0.45, 0.31, 10.0, 10.5, 10.9], "bonds_at_the_saddle": "C–H 1.14 Å", "log10_prefactor": 13.3}, {"step": "chd* → chd(g)", "rev-vdW-DF2": [2.4, 2.4, -7.2, -2.7, 0.4], "r²SCAN+rVV10": [2.81, 2.81, -11.5, -6.3, -2.7], "optB88-vdW": [2.3, 2.3, -6.1, -1.9, 1.1], "RPBE": [0.7, 0.7, 11.0, 12.2, 13.1], "log10_prefactor": 18.4}]}, "the_precursor_alone": {"about": "One dose and purge of the precursor on the clean face at 400 °C, in rev-vdW-DF2's simulation.", "gases_given_off_less_taken_up_per_nm2": {"H2(g)": 8.4, "Rh(EtCp)(chd)(g)": -1.6, "C6H6(g)": 0.23, "chd(g)": 0.022}, "left_on_each_nm2": {"CCHCHC(C)CHC*": 2.4, "CCHCHC*": 0.47}, "one_of_its_routes": "Rh(EtCp)(chd)(g) → Rh(s) + C6H6(g) + CCHCHC(C)CHC* + 4 H2(g)", "steps": [{"step": "Rh(EtCp)(chd)(g) → Rh(EtCp)(chd)*", "values": "as above"}, {"step": "Rh(EtCp)(chd)* → Rh(cyclo[C(CHCH3)CHCHCHCH])(chd)* + H*", "values": "as above"}, {"step": "Rh(cyclo[C(CHCH3)CHCHCHCH])(chd)* → Rh(chd)* + cyclo[C(CHCH3)CHCHCHCH]*", "values": "as above"}, {"step": "Rh(chd)* → Rh(cyclo[CH2CHCHCHCHCH])* + H*", "values": "as above"}, {"step": "Rh(cyclo[CH2CHCHCHCHCH])* → Rh* + cyclo[CH2CHCHCHCHCH]*", "values": "as above"}, {"step": "cyclo[C(CHCH3)CHCHCHCH]* → cyclo[C(CHCH2)CHCHCHCH]* + H*", "values": "as above"}, {"step": "cyclo[C(CHCH2)CHCHCHCH]* → cyclo[C(CHCH)CHCHCHCH]* + H*", "values": "as above"}, {"step": "cyclo[C(CHCH)CHCHCHCH]* → cyclo[C(CHC)CHCHCHCH]* + H*", "values": "as above"}, {"step": "cyclo[C(CHC)CHCHCHCH]* → CHCHCHC(CH)CHC*", "rev-vdW-DF2": [0.55, 1.17, 0.9, 3.0, 4.5], "r²SCAN+rVV10": [0.51, 1.19, 0.7, 2.8, 4.3], "optB88-vdW": [0.66, 1.26, -0.1, 2.2, 3.8], "RPBE": [0.67, 1.26, -0.1, 2.2, 3.8], "bonds_at_the_saddle": "C–C 1.99 Å", "log10_prefactor": 13.3}, {"step": "CHCHCHC(CH)CHC* → CCHCHC(CH)CHC* + H*", "rev-vdW-DF2": [-0.14, 0.44, 9.7, 10.4, 10.8], "r²SCAN+rVV10": [-0.21, 0.41, 10.0, 10.6, 11.0], "optB88-vdW": [-0.07, 0.51, 9.0, 9.8, 10.3], "RPBE": [-0.1, 0.49, 9.2, 9.9, 10.5], "bonds_at_the_saddle": "C–H 1.59 Å", "log10_prefactor": 14.2}, {"step": "cyclo[CH2CHCHCHCHCH]* → C6H6* + H*", "values": "as above"}, {"step": "CCHCHC(CH)CHC* → CCHCHC(C)CHC* + H*", "rev-vdW-DF2": [-0.15, 0.42, 10.3, 10.9, 11.3], "r²SCAN+rVV10": [-0.17, 0.44, 10.0, 10.7, 11.1], "optB88-vdW": [-0.15, 0.42, 10.2, 10.8, 11.3], "RPBE": [-0.29, 0.3, 11.5, 11.9, 12.2], "bonds_at_the_saddle": "C–H 1.59 Å", "log10_prefactor": 14.6}, {"step": "C6H6* → C6H6(g)", "values": "as above"}, {"step": "2 H* → H2*, with no saddle by assumption", "times": "4", "values": "as above"}, {"step": "H2* → H2(g)", "times": "4", "values": "as above"}, {"step": "Rh* → Rh(s)", "values": "as above"}]}, "by_thermodynamics": {"about": "Each reactant's most favourable overall reaction by itself or with the film, whatever its rate, among the calculated solids and this network's gases, by rev-vdW-DF2's free energy at 300 °C.", "Rh(EtCp)(chd)": {"reaction": "Rh(EtCp)(chd)(g) → Rh(s) + 35/4 C(s) + 17/4 CH4(g)", "electronic energy, and free energy at 200, 300 and 400 °C with each gas at 1 bar, in eV": {"rev-vdW-DF2": [-5.1, -7.24, -7.64, -8.02], "r²SCAN+rVV10": [-5.25, -7.4, -7.79, -8.17], "optB88-vdW": [-5.29, -7.44, -7.83, -8.21], "RPBE": [-4.25, -6.39, -6.79, -7.17]}, "agreement": "The functionals agree on the sign at 300 °C, where they differ by up to 1.04 eV, or 14% of its mean size."}, "O2": {"reaction": "Rh(s) + O2(g) → RhO2(s)", "electronic energy, and free energy at 200, 300 and 400 °C with each gas at 1 bar, in eV": {"rev-vdW-DF2": [-2.83, -1.84, -1.65, -1.45], "r²SCAN+rVV10": [-3.03, -2.04, -1.85, -1.66], "optB88-vdW": [-3.05, -2.07, -1.87, -1.68], "RPBE": [-1.83, -0.85, -0.65, -0.46]}, "agreement": "The functionals agree on the sign at 300 °C, where they differ by up to 1.22 eV, or 81% of its mean size."}, "H2": "none"}, "decomposition_in_the_gas": {"method": "Single points in Gaussian bases in our DFT code, on PBE0-D3(BJ) structures, for the single steps that a search with the learned potential OrbMol-v2 found likeliest. Saddles have transition-state theory's rates, and bonds that break without one a ceiling, from rejoining at every collision. The rates are for 10 Pa of the vapour in 100 Pa of N2, and are forward ones alone, so less is lost where the products rejoin. Surfaces, chains and routes of several steps aren't counted, and can be far faster. Against 5 measured rates of silanes' and aluminium alkyls' eliminations at high pressure, the rates were off by a mean factor of 18.1 in ωB97M-V, 19.8 in PBE0-D3(BJ) and 86.0 in r²SCAN-D4. As free-energy barriers, in ωB97M-V, 8 differences between them of over 0.2 eV (0.68 on average) were 29% off, and 100% had the right sign. So ωB97M-V missed our pass mark (tenfold, with differences under 50% off and 85% right in sign). No transition metal's rate was checked, nor the slowing at low pressure. These rates aren't in the simulation.", "Rh(EtCp)(chd)": {"fastest_at_400_°C": "Rh(EtCp)(chd) → Rh(EtCp) + chd", "doubts": ["A cyclic diene can pass its hydrogens to the metal and on to another ligand, or lose them as H2, in several steps, which the total lacks.", "Some of these results are doubtful; see the notes after them."], "log10 of a ceiling on the calculated channels' forward rate per second at 200, 300 and 400 °C": {"ωB97M-V": [-13.1, -7.1, -2.9], "PBE0-D3(BJ)": [-15.3, -8.9, -4.4], "r²SCAN-D4": [-17.5, -10.7, -6.0], "ωB97M(2)": [-20.3, -13.0, -7.9], "CCSD(T)": [-18.8, -11.8, -6.9]}, "notes_on_the_results": {"doubts": ["The fastest channel, Rh(EtCp)(chd) → Rh(EtCp) + chd, needs a change of spin, so its real rate may be lower by many powers of ten.", "ωB97M-V's energy of Rh(EtCp)(chd) → Rh(EtCp) + chd is 52 kJ/mol below CCSD(T)'s 373 (both electronic), so the main value is unsure."]}}, "O2": {"fastest_at_400_°C": "O2 → 2 O", "log10 of a ceiling on the calculated channels' forward rate per second at 200, 300 and 400 °C": {"ωB97M-V": [-48.3, -38.7, -32.0], "PBE0-D3(BJ)": [-49.1, -39.4, -32.5], "r²SCAN-D4": [-51.4, -41.2, -34.1], "ωB97M(2)": [-47.9, -38.4, -31.7], "CCSD(T)": [-45.8, -36.6, -30.2]}}, "H2": {"fastest_at_400_°C": "H2 → 2 H", "log10 of a ceiling on the calculated channels' forward rate per second at 200, 300 and 400 °C": {"ωB97M-V": [-39.8, -31.6, -25.8], "PBE0-D3(BJ)": [-38.0, -30.1, -24.5], "r²SCAN-D4": [-39.4, -31.3, -25.6], "ωB97M(2)": [-39.8, -31.6, -25.8], "CCSD(T)": [-40.2, -31.9, -26.1]}}}}, "simulated_growth": {"about": "Simulated every 25 °C. Growth is the metal's atoms a nm² in the last cycle, and counts from 0.15. It's unlimited, as in chemical vapour deposition, if it's over 30 or if a dose of the precursor by itself still deposits over a quarter as much after 200 to 1,900 s of it, on the shared steps, which lack any traps or routes that this cycle's add. That deposit may then still be changing, by tenfold or more. What one reactant deposits otherwise is named at about that share, and etching is a net loss of the metal. Such rates assume an endless supply of gas. Self-limited growth needn't be saturated, since the cycle may clear the residues that stop a reactant by itself. A window is where growth is self-limited, the metal's share of the deposit is within 9 at.% of the film's, the precursor doesn't go on depositing with its residues, and no foreign solid is named. One is named only if it's favoured at the end of every dose (in unlimited growth, of the precursor's), among the elements and the incomplete set of compounds, nearly all binary, that were calculated. The face also has to hold over one atom a nm² of each of its foreign elements, even if only in whole ligands, so a solid may be favoured within a window too. Of several, the one that gains most for each of its atoms is named, though another may be more stable. All four functionals put every checked deposition from a halide, a carbonyl or RuO4 too far uphill, by about half of its enthalpy's mean size, so a lack of growth, or etching, may be false even where they agree.", "doubt": "The precursor's carbon has no sink in the model's main runs, so any that stays shuts the face, and limits the growth by assumption. A lack of deposition by the precursor alone, or a window's upper end, is therefore no sign that it's stable. In the other limit, if its carbon can also become graphite with no barrier, which may be too easy, the precursor alone first goes on depositing at 325 °C in rev-vdW-DF2. Only bare C atoms and chains become graphite, so any other fragments can jam the face, and delay that by over 100 K. RhO2 leaves as fast as its vapour pressure in the model allows at 350 to 400 °C in RPBE. That rate is an upper bound, and the pressure can be several powers of ten off, so any etching, onset or end of growth there is unsure. Up to 400 °C the film is etched as RhO2 in only some functionals (375 to 400 °C in RPBE), so that may be their error. At 375 °C that gas's vapour pressure is about 1e-17 Pa in rev-vdW-DF2, 1e-23 Pa in r²SCAN+rVV10, 1e-18 Pa in optB88-vdW and 1e-5 Pa in RPBE.", "rev-vdW-DF2": {"outcomes": {"50 °C": "no growth of Rh", "75 °C": "no growth of Rh, with solid C favoured", "100 °C": "no growth of Rh", "125 to 650 °C": "self-limited growth"}, "°C": [100, 150, 200, 250, 300, 350, 400], "Rh in a cycle": [0.056, 2.4, 2.6, 2.5, 2.0, 1.7, 1.6], "Rh from the precursor alone, with no sink for its carbon": [0, 0, 0, 0, 0, 0, 0], "Rh from the precursor alone, if its residues can form solids, and its carbon graphite, with no barrier": [0, 0, 0, 0.007, 0, 3.3, 6.0], "C left in broken ligands by its first dose": [18, 18, 19, 19, 19, 19, 19], "at_100_°C_where_the_cycles_give_no_growth": {"left_on_each_nm2": {"O*": 3.2, "CCHC*": 2.1, "CHCCH*": 1.5, "CHCHC*": 1.3}, "most_limiting_step": "cyclo[C(CHC)CHCHCHCH]* → CHCHCHCHCCHC*, in the dose and purge of O2. Its barrier on the bare face is 1.13 eV. Made ten times faster both ways, it raises the growth a few cycles later from 0.055 to 0.22, the most of 45 tried that pile up no residue. Over the last 20 of 200 more cycles the mean growth is 0.16 with that haste, and 0.04 without."}}, "r²SCAN+rVV10": {"outcomes": {"50 °C": "no growth of Rh, with solid Rh2O3 favoured", "75 to 125 °C": "no growth of Rh", "150 to 650 °C": "self-limited growth"}, "°C": [100, 150, 200, 250, 300, 350, 400], "Rh in a cycle": [0, 0.23, 2.6, 2.8, 2.8, 2.5, 2.1], "Rh from the precursor alone, with no sink for its carbon": [0, 0, 0, 0, 0, 0, 0], "Rh from the precursor alone, if its residues can form solids, and its carbon graphite, with no barrier": [0, 0, 0, 0, 0.017, 3.3, 3.7], "still_changing_in_the_last_cycle": "125 °C", "C left in broken ligands by its first dose": [19, 20, 20, 20, 20, 20, 20], "at_125_°C_where_the_cycles_give_no_growth": {"left_on_each_nm2": {"H*": 4.3, "O*": 2.8, "CHCHC*": 2.3, "CCHC*": 1.1}, "most_limiting_step": "None was confirmed. Making CCHCHCHCCHC* + O* → CCHCCHCHCHCO* ten times faster both ways raises the growth a few cycles later from 0.0057 to 0.025, the most of 48 tried that pile up no residue, but that gain fades. Over the last 20 of 200 more cycles the mean growth is 0.0086 with that haste, and 0.0087 without. No other step was followed so long."}}, "optB88-vdW": {"outcomes": {"50 to 75 °C": "no growth of Rh, with solid C favoured", "100 °C": "no growth of Rh", "125 to 650 °C": "self-limited growth"}, "°C": [100, 150, 200, 250, 300, 350, 400], "Rh in a cycle": [0.058, 2.5, 2.6, 2.4, 2.1, 1.7, 1.5], "Rh from the precursor alone, with no sink for its carbon": [0, 0, 0, 0, 0, 0, 0], "Rh from the precursor alone, if its residues can form solids, and its carbon graphite, with no barrier": [0, 0, 0, 0, 0, 3.4, 5.8], "still_changing_in_the_last_cycle": "125 °C", "C left in broken ligands by its first dose": [18, 18, 18, 18, 18, 18, 18], "at_100_°C_where_the_cycles_give_no_growth": {"left_on_each_nm2": {"O*": 4.0, "CHCHC*": 1.5, "CCHC*": 1.4, "cyclo[C(CHC)CHCHCHCH]*": 0.77}, "most_limiting_step": "cyclo[C(CHC)CHCHCHCH]* → CHCHCHCHCCHC*, in the dose and purge of O2. Its barrier on the bare face is 1.20 eV. Made ten times faster both ways, it raises the growth a few cycles later from 0.058 to 0.26, the most of 48 tried that pile up no residue. Over the last 20 of 200 more cycles the mean growth is 0.12 with that haste, and 0.042 without."}}, "RPBE": {"outcomes": {"50 to 350 °C": "no growth of Rh", "375 to 650 °C": "etching"}, "°C": [100, 150, 200, 250, 300, 350, 400], "Rh in a cycle": [0, 0, 0, 0, 0, -0.073, -1.5], "Rh from the precursor alone, with no sink for its carbon": [0, 0, 0, 0, 0, 0, 0], "Rh from the precursor alone, if its residues can form solids, and its carbon graphite, with no barrier": [0, 0, 0, 0, 0, 0, 0], "C left in broken ligands by its first dose": [0, 0, 0, 0, 0, 0, 0], "at_350_°C_where_the_cycles_give_no_growth": {"left_on_each_nm2": {}}}, "rev-vdW-DF2, if every adsorbate crowds every other": {"50 to 75 °C": "no growth of Rh, with solid RhO2 favoured", "100 to 125 °C": "self-limited growth, with solid C favoured", "150 °C": "self-limited growth", "175 to 275 °C": "self-limited growth, with solid C favoured", "300 to 650 °C": "self-limited growth"}}, "one_simulated_cycle": {"about": "Cycle 3 of rev-vdW-DF2's simulation at 275 °C, on each nm². Only the largest amounts are given.", "doses": [{"dose": "Rh(EtCp)(chd)", "gases_given_off_less_taken_up": {"H2(g)": 9.1, "Rh(EtCp)(chd)(g)": -2.3, "C6H6(g)": 1.8, "chd(g)": 0.007}, "left_after_its_purge": {"CCHCHCHCCHC*": 1.6, "CCHCHC(C)CHC*": 0.96, "CCHCHC*": 0.15}}, {"dose": "O2", "gases_given_off_less_taken_up": {"O2(g)": -28, "CO2(g)": 19, "H2O(g)": 4.3, "H2(g)": 0.53}, "left_after_its_purge": {"O*": 13}}, {"dose": "H2", "gases_given_off_less_taken_up": {"H2(g)": -13, "H2O(g)": 13}, "left_after_its_purge": {}}]}, "simulated_window_up_to_400_°C": {"rev-vdW-DF2": "125 to 400 °C", "r²SCAN+rVV10": "150 to 400 °C", "optB88-vdW": "125 to 400 °C", "RPBE": "none", "agreement": "The functionals disagree on whether there is one.", "rev-vdW-DF2, if every adsorbate crowds every other": "150 and 300 to 400 °C", "rev-vdW-DF2, if the steps whose tops weren't found have no barrier": "125 to 400 °C", "what the precursor's own deposition leaves of each window if its carbon can also become graphite with no barrier": {"rev-vdW-DF2": "125 to 300 °C", "r²SCAN+rVV10": "150 to 325 °C", "optB88-vdW": "125 to 300 °C"}, "caveat": "Within rev-vdW-DF2's window, a long dose of the precursor by itself favours solid C. It might go on decomposing on that solid, which the model can't show, so a real window may end far lower.", "solids_within_a_cycle": "At 275 °C rev-vdW-DF2 favours solid C after Rh(EtCp)(chd), by 0.62 eV an atom; and RhO2 after O2, by 0.39 eV an atom. The model keeps such atoms on top, for another dose to remove, so a real film may be less pure, or that solid."}}